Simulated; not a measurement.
{"formula": "Mg6ZnFeO8", "space_group": "P4/mmm", "property": "refractive index and optical absorption", "method": {"name": "r²SCAN+U by independent particles, moved to HSE06's gap, without excitons, local fields, phonons or spin–orbit coupling", "program": "dft", "known_error": "We have no test on magnets, and in our tests on 54 other crystals with direct gaps over 1.2 eV, it missed the refractive index measured below the gap by 3% on average."}, "notes": ["In a magnet one shift for all transitions is crude, and those within an ion's own shell, which colour many such crystals, are missing.", "The onsets share the error of HSE06's gap. In our tests on 44 magnetic insulators of 3d metals, HSE06 missed the measured gap, mostly an edge of absorption, by 0.7 eV on average, and was usually too wide.", "The remaining notes are on the crystal's structure and ground state.", "In our tests on oxides, the gap in r²SCAN with a U missed measured ones by 0.5 eV on average, and was about as often too wide as too narrow.", "r²SCAN+U can choose the wrong magnetic order, or give one to a crystal that really has none."], "caution": "Some of these results are doubtful; see the notes after them.", "values": {"refractive_index_at_long_wavelengths": 1.82, "electronic_permittivity": 3.3, "refractive_index_at_589_nm": 1.85, "refractive_index_at_589_nm_by_polarisation": {"across c": 1.85, "along c": 1.83}, "birefringence_at_long_wavelengths": 0.022, "birefringence_at_589_nm": 0.026, "abbe_number": 41, "onset_of_direct_absorption_at_1_per_μm_eV": 4.73, "onset_above_band_gap_eV": 1.82, "onset_of_direct_absorption_at_10_per_μm_eV": 5.56, "direct_absorption_at_589_nm_per_μm": 0, "efficiency_of_an_ideal_solar_cell_0.5_μm_thick_by_direct_absorption_percent": 0.0}, "structure": {"cell": {"a": 4.229, "c": 8.487}, "sites": [["Mg", "1a", 0, 0, 0], ["Mg", "1c", 0.5, 0.5, 0], ["Mg", "4i", 0, 0.5, 0.249], ["Zn", "1b", 0, 0, 0.5], ["Fe", "1d", 0.5, 0.5, 0.5], ["O", "2e", 0, 0.5, 0.5], ["O", "2f", 0, 0.5, 0], ["O", "2g", 0, 0, 0.2482], ["O", "2h", 0.5, 0.5, 0.2439]], "relaxed_in": "r²SCAN+U (U = 2.5 eV on Fe)", "starting_structure": "a calculated one from the Materials Project"}, "ground_state": {"method": "r²SCAN+U", "program": "dft", "energy_above_hull_meV_per_atom": 21, "magnetic_order": "antiferromagnetic"}, "notes_on_the_results": {"notes": ["Every transition is moved up by 0.46 eV, which makes the least direct gap 2.94 eV, as in HSE06. The band gap in HSE06 is 2.92 eV, and without phonons nothing is absorbed between the two. The calculated cell, of 32 atoms, is nearly 16 copies of a smaller one, whose bands it folds together, so the least direct gap here may be an indirect gap of that smaller cell.", "The transition across r²SCAN+U's least direct gap is forbidden or nearly so: its Kane energy 2|p|²/m is under 0.01 eV. The first transition at that point whose mean Kane energy is 1 eV or more lies 2.15 eV higher.", "Direct absorption that is under 1 per μm, but can still matter in a thick piece, begins at the least direct gap of 2.94 eV.", "Some polarisation reaches 1 per μm at 4.71 eV, and at 4.80 eV all of them do, a spread of 0.08 eV. By axis, it is first reached at 4.71 eV across c and 4.80 eV along c.", "Up to 10 eV, the mean ε₂, smoothed by 0.1 eV, has peaks of 1.8 at 6.0 eV and 2.4 at 9.0 eV.", "Sunlight (AM1.5G) offers 2.4 mA/cm² above the band gap of 2.92 eV, of which a film 500 nm thick on a mirror, with no reflection at its front, absorbs 0.0. With only the radiative loss of a perfect absorber with that gap, a film's efficiency would be 0.0%.", "The order of its spins splits polarisations that the given structure makes alike, so the spread of the onsets is unsure, and the birefringence may owe something to that order.", "The remaining notes are on the crystal's structure and ground state.", "The lowest calculated mixture of competing phases rests on the fitted energy of Fe, with which that metal's compounds are usually off by 0.1 eV for each of its atoms, and seldom by over 0.3. Alloys and other metal-rich compounds of Fe are left out in r²SCAN+U, and one of them might lower the mixture."]}, "run_times": {"this_property": ["HSE06 single point with band energies, 2 runs (32 atoms, 32 k-points, bands at 4 k-points, spin-polarised): 73 to 88 s each on 16 vCPUs (AMD EPYC).", "PBEsol+U single point, 2 runs (32 atoms, 9 k-points, spin-polarised): 8 to 11 s each on 4 vCPUs (AMD EPYC).", "PBEsol+U search for the lowest filling of the orbitals (32 atoms, 9 k-points, spin-polarised, light settings): 56 s on 4 vCPUs (AMD EPYC).", "r²SCAN+U single point with independent-particle optics (32 atoms, 147 k-points, 222 bands, k·p interpolation between the k-points, spin-polarised): 86 s on 16 vCPUs (AMD EPYC).", "r²SCAN+U single point with independent-particle optics (32 atoms, 147 k-points, 1 k-point for the optics, 52 empty bands, spin-polarised): 55 s on 16 vCPUs (AMD EPYC).", "Together these used 86 vCPU-minutes."]}}